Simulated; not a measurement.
{"formula": "Mg5Pt4Zn4", "space_group": "I4/m", "property": "relaxed structure and formation energy", "method": {"name": "r²SCAN", "program": "our DFT code", "known_error": "On alloys and other crystals with few anions or none in our tests, it missed measured formation enthalpies by 0.05 eV per atom and volumes by 1.5% on average. Its competing phases and elements may have used any of our builds. Put on one zero, their energies agreed within 0.13 meV per atom in nine of ten, but about one magnetic run in fifty ended in another state."}, "notes": ["A learned potential took the relaxation's first steps, and DFT finished it. No distortion of lower symmetry was looked for, except any that an order of spins or orbitals brings, so the crystal may be unstable against one.", "The values with spin–orbit coupling rest on a further run, with no atom moved. All the others leave it out. In our tests on six compounds, our DFT code and VASP differed by 0.01 eV per atom on average in the coupling's effect on the formation energy.", "The hull is built from a list of measured and predicted phases of these elements, in the same method. Most of those were relaxed by a learned potential and then loosely by DFT, which in a few left the potential's cell as it was.", "In our tests the cohesive energies of 22 transition metals missed by 0.4 eV per atom on average, and a compound carries its elements' errors in proportion.", "The states at the Fermi level are averaged over about 0.1 eV.", "A label such as Mg1 counts that element's sites, in the structure's order.", "The formation energy is relative to hcp Mg, fcc Pt and hcp Zn.", "Our list of phases has no other structure of this formula, so none was compared."], "values": {"formation_energy_eV_per_atom": -0.627, "energy_above_hull_meV_per_atom": 37, "cohesive_energy_eV_per_atom": 3.49, "band_gap_eV": 0.0, "states_at_fermi_level_per_eV_per_atom": 0.27, "unenhanced_sommerfeld_coefficient_mJ_per_K2_per_mol_of_atoms": 0.63, "density_g_per_cm3": 8.86, "volume_Å3_per_atom": 16.76, "magnetic_order": "none", "formation_energy_with_spin_orbit_eV_per_atom": -0.601, "band_gap_with_spin_orbit_eV": 0.0, "states_at_fermi_level_with_spin_orbit_per_eV_per_atom": 0.26, "dimensions_of_bonding": 3, "is_polar": false, "nearest_neighbours_Å": {"Pt–Zn": 2.55, "Mg–Pt": 2.61}, "neighbours": {"Mg1": "4 Pt at 2.61 Å and 8 Mg at 3.24 Å [distorted cuboctahedron]", "Mg2": "5 Pt (2 at 2.77, 1 at 2.80 and 2 at 2.83 Å), 4 Zn (1 at 2.95, 2 at 3.00 and 1 at 3.06 Å) and 4 Mg (2 at 3.24 and 2 at 3.31 Å)", "Pt": "3 Zn (2 at 2.55 and 1 at 2.56 Å) and 6 Mg at 2.61 to 2.83 Å", "Zn": "3 Pt (2 at 2.55 and 1 at 2.56 Å), 5 Zn at 2.79 Å and 4 Mg (1 at 2.95, 2 at 3.00 and 1 at 3.06 Å) [distorted cuboctahedron]"}, "shortest_distances_of_other_pairs_Å": {"Pt–Pt": 3.69}, "lowest_mixture_of_other_formulas": [{"formula": "MgPtZn", "space_group": "Imma", "share_of_atoms": 0.577, "formation_energy_eV_per_atom": -0.683, "structure_is_by_analogy": true}, {"formula": "Mg2PtZn3", "space_group": "R-3m", "share_of_atoms": 0.231, "formation_energy_eV_per_atom": -0.485, "structure_is_from": "Alexandria"}, {"formula": "Mg3Pt2", "space_group": "C2/c", "share_of_atoms": 0.192, "formation_energy_eV_per_atom": -0.82, "structure_is_from": "our own calculations"}], "energy_above_that_mixture_meV_per_atom": 37}, "structure": {"cell": {"a": 10.502, "c": 3.952}, "sites": [["Mg", "2a", 0, 0, 0], ["Mg", "8h", 0.293, 0.369, 0], ["Pt", "8h", 0.0586, 0.2416, 0], ["Zn", "8h", 0.1065, 0.5797, 0]], "relaxed_in": "r²SCAN", "before_relaxation": {"source": "a calculated one from the Alexandria database", "space_group": "I4/m", "cell": {"a": 10.537, "c": 4.043}, "sites": [["Mg", "2a", 0, 0, 0], ["Mg", "8h", 0.2945, 0.3712, 0], ["Pt", "8h", 0.0605, 0.2416, 0], ["Zn", "8h", 0.1079, 0.581, 0]]}}, "notes_on_the_results": {"notes": ["No lower state came from starting with parallel spins."]}, "run_times": {"relaxation_and_ground_state": ["The learned potential PET-MAD, first guess at the structure, which DFT may not use (13 atoms): 12 s on 4 vCPUs (AMD EPYC).", "Our DFT code, r²SCAN single point, 4 runs (13 atoms): from 11 s (160 k-points, light settings) to 18 s (160 k-points, spin-polarised, light settings) on 4 vCPUs (AMD EPYC), summing to 59 s.", "Our DFT code, r²SCAN single point (13 atoms, 648 k-points): 12 s on 16 vCPUs (AMD EPYC).", "Our DFT code, r²SCAN relaxation (13 atoms, 180 k-points, 4 steps): 9 s on 16 vCPUs (AMD EPYC).", "Our DFT code, r²SCAN single point with band energies (13 atoms, 192 k-points, bands at 166 k-points): 15 s on 16 vCPUs (AMD EPYC).", "Our DFT code, r²SCAN single point with density of states (13 atoms, 81 k-points, 648-point k-mesh for the density of states): 10 s on 16 vCPUs (AMD EPYC).", "Our DFT code, r²SCAN+SOC single point with density of states (13 atoms, 81 k-points, 648-point k-mesh for the density of states): 24 s on 16 vCPUs (AMD EPYC).", "Together these used 23 vCPU-minutes."]}}